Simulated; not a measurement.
{"formula": "BaPtSbO6", "space_group": "P312", "property": "relaxed structure and formation energy", "method": {"name": "r²SCAN", "program": "our DFT code", "known_error": "On oxides and halides in our tests, it missed measured formation enthalpies by 0.07 eV per atom and volumes by 1% on average. Its competing phases and elements may have used one too. Put on one zero, their energies agreed within 0.13 meV per atom in nine of ten, but about one magnetic run in fifty ended in another state."}, "notes": ["A learned potential took the relaxation's first steps, and DFT finished it. No distortion of lower symmetry was looked for, except any that an order of spins or orbitals brings, so the crystal may be unstable against one.", "The values with spin–orbit coupling rest on a further run, with no atom moved and the spins started along c. All the others leave it out. In our tests on six compounds, our DFT code and VASP differed by 0.01 eV per atom on average in the coupling's effect on the formation energy.", "The hull is built from a list of measured and predicted phases of these elements, in the same method. Most of those were relaxed by a learned potential and then loosely by DFT, which in a few left the potential's cell as it was.", "In our tests the cohesive energies of 22 transition metals missed by 0.4 eV per atom on average, and a compound carries its elements' errors in proportion.", "The formation energy is relative to bcc Ba, fcc Pt, rhombohedral Sb and O₂ molecules.", "Our list of phases has no other structure of this formula, so none was compared.", "Without a U, r²SCAN can turn an insulating oxide or halide with moments into a metal.", "The magnetic orders were compared without spin–orbit coupling, which is strong on Pt, and can change which is lowest.", "r²SCAN can give a metal moments that are too large, or that the real one lacks, and can choose the wrong order."], "caution": "Some of these results are doubtful; see the notes after them.", "values": {"formation_energy_eV_per_atom": -1.584, "energy_above_hull_meV_per_atom": 52, "cohesive_energy_eV_per_atom": 4.62, "band_gap_eV": 0.0, "states_at_fermi_level_per_eV_per_atom": 0.14, "unenhanced_sommerfeld_coefficient_mJ_per_K2_per_mol_of_atoms": 0.32, "density_g_per_cm3": 6.48, "volume_Å3_per_atom": 15.66, "magnetic_order": "ferromagnetic", "kind_of_order_is_decided_in_this_method": false, "net_moment_μB_per_formula_unit": 1.0, "formation_energy_with_spin_orbit_eV_per_atom": -1.597, "band_gap_with_spin_orbit_eV": 0.0, "states_at_fermi_level_with_spin_orbit_per_eV_per_atom": 0.12, "dimensions_of_bonding": 3, "is_polar": false, "nearest_neighbours_Å": {"Pt–O": 1.98, "Sb–O": 2.0, "Ba–O": 2.69}, "neighbours": {"Ba": "6 O at 2.69 Å [BaO₆ octahedron, angles 80 to 100°]", "Pt": "6 O at 1.98 Å [PtO₆ octahedron, angles 80 to 97°]", "Sb": "6 O at 2.00 Å [SbO₆ octahedron, angles 80 to 97°]", "O": "1 Pt at 1.98 Å, 1 Sb at 2.00 Å (Pt–O–Sb 100°) and 1 Ba at 2.69 Å"}, "shortest_distances_of_other_pairs_Å": {"Pt–Sb": 3.05}, "lowest_mixture_of_other_formulas": [{"formula": "BaSb2O6", "space_group": "P-31m", "share_of_atoms": 0.5, "formation_energy_eV_per_atom": -2.075, "structure_is_from": "the Materials Project"}, {"formula": "Ba2Pt7O18", "space_group": "P-1", "share_of_atoms": 0.3, "formation_energy_eV_per_atom": -1.025, "structure_is_by_analogy": true}, {"formula": "BaPtO3", "space_group": "P6_3cm", "share_of_atoms": 0.167, "formation_energy_eV_per_atom": -1.738, "structure_is_by_analogy": true}, {"formula": "O2", "space_group": "C2/m", "share_of_atoms": 0.033, "formation_energy_eV_per_atom": -0.028, "structure_is_from": "the Materials Project"}], "energy_above_that_mixture_meV_per_atom": 52}, "structure": {"cell": {"a": 5.289, "c": 5.819}, "sites": [["Ba", "1a", 0, 0, 0], ["Pt", "1d", "1/3", "2/3", 0.5], ["Sb", "1f", "2/3", "1/3", 0.5], ["O", "6l", 0.0025, 0.3797, 0.3097]], "relaxed_in": "r²SCAN", "before_relaxation": {"source": "a calculated one from the Alexandria database", "space_group": "P312", "cell": {"a": 5.364, "c": 5.87}, "sites": [["Ba", "1a", 0, 0, 0], ["Pt", "1d", "1/3", "2/3", 0.5], ["Sb", "1f", "2/3", "1/3", 0.5], ["O", "6l", 0.0023, 0.3792, 0.3087]]}}, "notes_on_the_results": {"notes": ["The states at the Fermi level are averaged over about 0.1 eV. Its bands overlap so little that this average may be what gives it most of them, so they and the Sommerfeld coefficient are only rough.", "Another state ties with parallel spins, which are shown by convention.", "Through its 6 O, Ba shares corners with 6 Pt and 6 Sb. Through its 6 O, Pt shares edges with 3 Sb, and corners with 6 Ba. Through its 6 O, Sb shares edges with 3 Pt, and corners with 6 Ba.", "The magnetic order is undecided, since the lowest states are too close to rank with confidence.", "A distortion to a lower symmetry strains the crystal by up to 1.5% and shifts atoms by up to 0.04 Å, which is averaged out in the structure that is given. Before that averaging, Pt has 6 O (2 at 1.95, 2 at 2.00 and 2 at 2.01 Å).", "It has no gap, as the valence and conduction bands overlap, by at least 0.04 eV.", "With spin–orbit coupling any gap is at most 0.02 eV."]}, "run_times": {"relaxation_and_ground_state": ["The learned potential PET-MAD, first guess at the structure, which DFT may not use (9 atoms): 12 s on 4 vCPUs (Intel Xeon).", "Our DFT code, r²SCAN single point, 11 runs (9 atoms): from 12 s (294 k-points, light settings) to 32 s (216 k-points, spin-polarised, light settings) on 4 vCPUs (AMD EPYC), summing to 4.1 min.", "Our DFT code, r²SCAN single point, 12 runs (spin-polarised): from 10 s (18 atoms, 147 k-points, light settings) to 80 s (18 atoms, 384 k-points) on 16 vCPUs (AMD EPYC), summing to 5.9 min.", "Our DFT code, r²SCAN relaxation, 5 runs (spin-polarised): from 15 s (9 atoms, 7×7×7 k-mesh, 6 steps) to 61 s (18 atoms, 128 k-points, 9 steps) on 16 vCPUs (AMD EPYC), summing to 3.5 min.", "Our DFT code, r²SCAN single point with band energies, 3 runs (9 atoms, 700 k-points, spin-polarised): from 32 s (bands at 19 k-points) to 41 s (bands at 438 k-points) on 16 vCPUs (AMD EPYC), summing to 1.8 min.", "Our DFT code, r²SCAN single point with density of states (9 atoms, 180 k-points, 1,440-point k-mesh for the density of states, spin-polarised): 23 s on 16 vCPUs (AMD EPYC).", "Our DFT code, r²SCAN+SOC single point with density of states (9 atoms, 180 k-points, 1,440-point k-mesh for the density of states): 3.4 min on 16 vCPUs (AMD EPYC).", "Our DFT code, r²SCAN+SOC single point with band energies, 2 runs (9 atoms, 180 k-points): 88 s (bands at 17 k-points) and 3.2 min (with a search for the band edges over many further k-points) on 16 vCPUs (AMD EPYC).", "Together these used 5.5 vCPU-hours."]}}